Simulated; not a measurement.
{"formula": "Cu3Ge", "space_group": "Pmmn", "property": "Seebeck coefficient against doping and temperature", "of": {"carriers": "holes"}, "method": {"name": "Boltzmann equation at a constant relaxation time, on r²SCAN's bands with spin–orbit coupling", "program": "The DFT code and BoltzTraP2 26.3.1", "known_error": "In our tests on six undoped semimetals at 300 K, it had the wrong sign in four, and missed the measured coefficients by 9 to 177 μV/K. In later tests with the DFT code on ScAs and WSi₂, whose bands overlap by over 1 eV, it had the right signs, and missed their small coefficients by up to 7 μV/K. Our only test on a doped crystal whose bands overlap by over 0.1 eV in r²SCAN was Cu₃SbSe₄, which is really a semiconductor, and there it missed measured coefficients by up to 340 μV/K."}, "notes": ["Each mass is that of one parabolic band with as many holes and the same conductivity or Seebeck coefficient. Those are of the holes alone, and count the undoped crystal's own among them. The Seebeck mass is null where no such band was found.", "The values without an axis are for grains of all orientations side by side.", "While one sign of carrier conducts, the coefficient depends on how the relaxation time changes with energy, and not on its length. The second set of values has scattering in proportion to the density of states, which in doped crystals missed measurements by more, nearly always falling short, and sometimes had the wrong sign. Among undoped semimetals it had the measured sign in CoSi, NbP, NbAs, TaAs and ScAs, but on r²SCAN's bands not in Fe₂VAl.", "Doping only moves the Fermi level in the static crystal's bands, which is crude at 10²¹ per cm³. Phonon drag and polarons are left out, and whether the crystal can be so doped or so heated isn't calculated."], "caution": "Some of these results are doubtful; see the notes after them.", "structure": {"origin_choice": 2, "cell": {"a": 4.173, "b": 5.237, "c": 4.527}, "sites": [["Cu", "2a", 0.25, 0.25, 0.1648], ["Cu", "4e", 0.25, 0.0014, 0.6638], ["Ge", "2b", 0.25, 0.75, 0.1755]], "relaxed_in": "r²SCAN", "starting_structure": "a calculated one from the Materials Project"}, "values": {"seebeck_coefficient_microvolt_per_K": null}, "ground_state": {"method": "r²SCAN", "program": "dft", "energy_above_hull_meV_per_atom": 15, "magnetic_order": "none"}, "notes_on_the_results": {"notes": ["The interpolation misses further points by about 72 meV and puts a band edge 109 meV beyond every calculated level, which is more than our check allows. So the figures are only a guide, and aren't counted as this crystal's values.", "The undoped crystal's own electrons and holes change the coefficient by 10 μV/K or more up to 10²¹ per cm³ at 300 K, up to 10²¹ at 600 K and up to 10²¹ at 900 K, and the second set's often at heavier doping and lower temperature too. Those values, of which some even have their sign reversed, hang on the overlap, and on giving electrons and holes the same relaxation time. r²SCAN can close a real gap.", "The bands have an overlap of 3.67 eV, against an overlap of 3.63 eV without spin–orbit coupling. A narrow gap or an overlap can change much with the method, and these results with it.", "Within 0.3 eV of their top, the valence bands have maxima at a point near k = (0.1, 0.5, 0.32) (4 valleys), at a point near k = (0.05, 0.5, 0.48) (2 valleys, 0.01 eV lower) and at a point near k = (0, 0.32, 0.33) (4 valleys, 0.10 eV lower). Here k is in the reciprocal axes of the conventional cell. Valleys with a barrier of under 15 meV between them count as one.", "BoltzTraP2 interpolated the bands from 817 k-points that symmetry leaves distinct, and misses further points in and around the overlap by about 72 meV.", "If the real crystal has a gap, even HSE06 may leave it too narrow or closed, since the structure was relaxed without one, which can move the bonds that set it.", "The undoped values hang on the overlap, and the coefficient above all on the assumption that electrons and holes have the same relaxation time.", "No doping that was calculated gives the coefficient the carriers' own sign, so they have no power factor."]}, "run_times": {"this_property": ["r²SCAN+SOC single point with band energies, 5 runs (8 atoms, 504 k-points): from 20 s (bands at 75 k-points) to 42 s (bands at 260 k-points) on 16 vCPUs (AMD EPYC), summing to 2.5 min.", "BoltzTraP2, band interpolation and Boltzmann transport (8 atoms, 23 bands, 817 irreducible k-points): 44 s on 4 vCPUs (Intel Xeon).", "BoltzTraP2, band interpolation and search for valleys (8 atoms, 23 bands, 817 irreducible k-points): 24 s on 4 vCPUs (Intel Xeon).", "Together these used 44 vCPU-minutes."]}}